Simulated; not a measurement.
{"formula": "Zn3BeSe4", "space_group": "I-42m", "property": "point defect", "of": {"defect": "Dy on Zn's site", "site": ["Zn", "2a", 0, 0, 0]}, "method": {"name": "r²SCAN supercell at one k-point, searched from several starting structures in PBEsol, corrected for its size, and set against HSE06's band edges, with the 4f electrons of Dy held in the core, as many as Dy³⁺ has", "program": "VASP 6.6.1, with our DFT code for the band edges and the permittivity, and pydefect 0.10.1 for the correction", "known_error": "This sort of defect wasn't checked systematically, but donors' levels deeper than 0.1 eV were 0.4 eV from measured ones on average, and anion vacancies' 0.6 eV; any level at which the 4f shell of Dy gains or loses an electron is missing, and so is any charge that needs one; formation energies were 0.5 eV off for Schottky and Frenkel pairs, nearly all in halides, and a like calculation of neutral oxygen vacancies was 0.8 eV off."}, "notes": ["This Dy has its usual valence at a charge of +1, so at −1 the last electrons may be trapped on the host's atoms beside it. Only the nearest neighbours are listed, so longer bonds may be left out. HSE06 often makes so wide a gap too narrow, by a few tenths of an eV or, in the widest, by over 2 eV, so levels may lie further from one edge or both than is given, and one just inside the true gap may be missed. The edges' error also passes into the formation energies of charged states, and of those with a shallow or localised carrier.", "The remaining notes are on the crystal's structure and ground state.", "The gap in r²SCAN is typically 20 to 30% too narrow, by our tests."], "caution": "Some of these results are doubtful; see the notes after them.", "structure": {"cell": {"a": 5.542, "c": 11.049}, "sites": [["Zn", "2a", 0, 0, 0], ["Zn", "4d", 0, 0.5, 0.25], ["Be", "2b", 0, 0, 0.5], ["Se", "8i", 0.2342, 0.2342, 0.3815]], "relaxed_in": "r²SCAN", "starting_structure": "a calculated one from the Alexandria database"}, "values": {"host_band_gap_eV": 2.98, "stable_charges": [1, -1], "further_charges_may_be_stable": true, "transition_levels": [{"charges": "+1/-1", "above_valence_band_eV": 2.77, "below_conduction_band_eV": 0.2}], "formation_energy_with_fermi_level_at_valence_band_top_eV": {"+1": -0.09, "-1": 5.46, "-2": 9.17, "-3": 12.17}, "formation_energy_with_fermi_level_in_mid_gap_eV": 1.4, "growth_for_these_energies": {"favours_the_defect": "most", "chemical_potentials_from_elements_at_0_K_eV": {"Dy": -2.95, "Zn": 0.0}, "in_equilibrium_with": ["the phases into which the crystal would decompose, in its place", "elemental Zn", "solid ZnSe from the Materials Project", "solid Dy₂Se₃ (structure by analogy)"]}}, "ground_state": {"method": "r²SCAN", "program": "our DFT code", "energy_above_hull_meV_per_atom": 10, "magnetic_order": "none"}, "notes_on_the_results": {"notes": ["Charges from +1 to −3 were calculated, in a supercell of 48 atoms whose images lie 10.4 Å apart. There, at one mean-value k-point, away from Γ, VASP relaxed 20 defect structures with PBEsol, and then, with r²SCAN, the best at each charge that the defect held. A relaxation stops, often at its first step in the second functional, once it is predicted to gain under 4 meV more in the first or 8 meV in the second, and that gain is counted. One that runs out of steps may have up to 50 meV left. The size correction (after Kumagai and Oba) uses a static permittivity of 9.0 to 9.1 by axis. Of two sites it is on the one that is lowest at a charge of +1, by 0.16 eV in PBEsol. Its other charges were started only there, and on another site its levels may differ.", "Aligned by the mean electrostatic potential, HSE06's valence-band top lies 0.33 eV below r²SCAN's, and its conduction-band bottom 0.18 eV above r²SCAN's, whose gap is 2.47 eV with the supercell's settings. Unless it is said below, a deep level stays put while those edges move, so its depth changes by that edge's shift.", "The level (+1/−1) takes more than one electron at once, but there the charge 0 lies 0.08 eV higher with its electron self-trapped (and its self-interaction taken out), so near that a negative U isn't shown.", "At a charge of +1, it has 4 Se at 2.69 Å, where Zn had 4 Se at 2.46 Å. At a charge of −1, it has 4 Se at 2.70 to 2.81 Å and 2 Zn at 2.98 Å, where Zn had 4 Se at 2.46 Å, and 2 Zn atoms have moved 0.9 Å towards the defect's site.", "At a charge of −3 it or the atoms near it can rearrange, but the best such structure that was found misses being stable by 0.75 eV where it comes nearest: it has 4 Se at 2.74 to 2.82 Å and 4 Zn at 2.92 to 3.08 Å, where Zn had 4 Se at 2.46 Å, and 3 Zn atoms have moved 0.9 to 1.1 Å towards the defect's site.", "These energies put the crystal 10 meV per atom above its competing phases of other formulas, which is within the functional's error, so it is taken as level with them, which narrows the chemical potentials' range or fixes them.", "At a charge of −3 at least one starting structure didn't settle, or rearranged the whole cell, and is left out. The 4f electrons of Dy are held in the core, so any band edge, level or trapping that they would bring is left out.", "These further numbers aren't settled. The distortion that traps the electron costs 0.21 eV, so that its light would peak at 2.65 eV.", "With the Fermi level at the valence-band top, the formation energy is 2.76 eV at a charge of 0. By these runs that charge is never stable.", "With the Fermi level less than 0.09 eV above the valence-band top its energy is below zero, so it would form until it had pushed the Fermi level back."]}, "run_times": {"this_property": ["Our DFT code, r²SCAN single point (8 atoms, 75 k-points): 7 s on 4 vCPUs (AMD EPYC).", "Our DFT code, HSE06 single point (8 atoms, 75 k-points): 23 s on 16 vCPUs (AMD EPYC).", "Our DFT code, r²SCAN single point with band energies (8 atoms, 147 k-points, bands at 4 k-points): 8 s on 4 vCPUs (AMD EPYC).", "Our DFT code, r²SCAN DFPT Γ-point phonons, permittivity and Born charges with their ground state (8 atoms, 5×5×5 k-mesh, further k-points of its own for the field's response): 26 s on 16 vCPUs (AMD EPYC).", "pydefect, finite-size charge corrections, 27 runs: 1 to 4 s each on 4 vCPUs (AMD EPYC), summing to 63 s.", "Its runs, timed or not, include those on the perfect crystal, and any on an element, but not those behind its hull of competing phases."]}}